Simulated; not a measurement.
{"formula": "FrMn2P6O18", "space_group": "C2/m", "property": "band gap", "method": {"name": "HSE06, without phonons or spin–orbit coupling", "program": "dft", "known_error": "In our tests HSE06 left no gap in two magnets that are measured to have one of about 1 eV or more."}, "notes": ["The calculation keeps the crystal's symmetry, so it could miss a gap that needs orbitals or charges to order, or atoms to pair.", "The remaining notes are on the crystal's structure and ground state.", "Nearly all the compounds of Fr from which the hull is built are copies of like elements' compounds, so a missing competing phase is likelier than usual.", "r²SCAN+U can choose the wrong magnetic order, or give one to a crystal that really has none."], "caution": "The crystal's structure or ground state is in some doubt; see the notes after the results.", "values": {"band_gap_eV": 0.0, "sizes_of_the_largest_moments_within_atomic_spheres_μB": {"Mn": 3.85}}, "structure": {"cell": {"a": 12.827, "b": 12.914, "c": 5.195, "beta": 112.12}, "sites": [["Fr", "2a", 0, 0, 0], ["Mn", "4f", 0.25, 0.25, 0.5], ["P", "4h", 0, 0.2566, 0.5], ["P", "8j", 0.1667, 0.3836, 0.9401], ["O", "4i", 0.3688, 0, 0.146], ["O", "8j", 0.0487, 0.3311, 0.7599], ["O", "8j", 0.0929, 0.1957, 0.4644], ["O", "8j", 0.1845, 0.3695, 0.2389], ["O", "8j", 0.2431, 0.1489, 0.1578]], "relaxed_in": "r²SCAN+U (U = 1.7 eV on Mn)", "starting_structure": "a guess, made by putting other elements into another crystal's structure, with its cell estimated from like compounds, by learned potentials and a fit to DFT's volumes"}, "ground_state": {"method": "r²SCAN+U", "program": "dft", "energy_above_hull_meV_per_atom": 2, "band_gap_eV": 0.0, "band_gap_with_spin_orbit_eV": 0.0, "magnetic_order": "antiferromagnetic", "kind_of_order_is_decided_in_this_method": false}, "notes_on_the_results": {"notes": ["The bands touch, cross or nearly do, so any gap is under 0.05 eV.", "The band edges aren't followed once the gap has closed, so how far the bands overlap or have crossed is unknown.", "The remaining notes are on the crystal's structure and ground state.", "The magnetic order is undecided, since the lowest states are too close to rank with confidence.", "The ground state's Fermi level lies about 0.2 eV above a gap of about 0.6 eV, with 2 electrons between them for every 54 atoms, and about 0.2 eV below a gap of about 3.7 eV, with 2 holes between them for every 54 atoms. A functional without exact exchange, or a high symmetry, can spread out a carrier that the real crystal traps.", "The crystal comes out as a metal with its U, which suits insulators: a U favours moments, and an order of charges or orbitals that would open a gap can be missed."]}, "run_times": {"this_property": ["HSE06 single point with band energies, 2 runs (54 atoms, 9 k-points, bands at 3 k-points, spin-polarised): 72 to 77 s each on 32 vCPUs (Intel Xeon).", "PBEsol+U single point, 2 runs (54 atoms, 9 k-points, spin-polarised): 17 to 40 s each on 16 vCPUs (Intel Xeon).", "PBEsol+U search for the lowest filling of the orbitals (54 atoms, 9 k-points, spin-polarised, light settings): 2.1 min on 16 vCPUs (Intel Xeon).", "Together these used 2.1 vCPU-hours."]}}